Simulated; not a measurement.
{"formula": "K2AgNp3S8", "space_group": "R3m", "property": "a calculation that gave no result", "of": {"calculation": "relaxation and ground state"}, "method": {"name": "r²SCAN+rVV10", "program": "dft"}, "structure": {"left_out_as_possibly_compressed": true, "relaxed_in": null, "starting_structure": "a calculated one from the Alexandria database"}, "notes_on_the_results": {"notes": ["It was stopped before it finished."]}, "run_times": {"relaxation_and_ground_state": ["The learned potential PET-OMat, first guess at the structure, which DFT may not use (14 atoms): 11 s on 4 vCPUs (AMD EPYC).", "r²SCAN+rVV10 single point, 2 runs (14 atoms): 68 s (108 k-points, light settings) and 3.0 min (25 k-points, spin-polarised) on 4 vCPUs (Intel Xeon).", "r²SCAN+rVV10 single point, 21 runs (spin-polarised): from 42 s (14 atoms, 98 k-points, light settings) to 39 min (28 atoms, 54 k-points, light settings) on 16 vCPUs (Intel Xeon), summing to 2.3 h.", "r²SCAN+rVV10 single point, 2 runs (spin-polarised): 36 min (56 atoms, 64 k-points, light settings) and 48 min (28 atoms, 120 k-points) on 32 vCPUs (Intel Xeon).", "r²SCAN+rVV10 relaxation, 2 runs (spin-polarised): 9.6 min (14 atoms, 100 k-points, 10 steps) and 9.9 min (28 atoms, 60 k-points, 2 steps) on 16 vCPUs.", "r²SCAN+rVV10 relaxation, 11 runs (spin-polarised): from 18 min (14 atoms, 100 k-points, 15 steps) to 4.1 h (56 atoms, 24 k-points, 7 steps) on 32 vCPUs, summing to 19 h.", "r²SCAN+rVV10 single point, with its SCF unconverged, 2 runs (spin-polarised): 24 min (56 atoms, 64 k-points, light settings) and 38 min (28 atoms, 120 k-points) on 16 vCPUs (Intel Xeon).", "r²SCAN+rVV10 relaxation, with its SCF unconverged, 12 runs (spin-polarised): from 2.6 min (28 atoms, 24 k-points) to 37 min (56 atoms, 24 k-points) on 16 vCPUs, summing to 3.2 h.", "r²SCAN+rVV10 relaxation, unfinished (28 atoms, 120 k-points, spin-polarised): 5.0 h on 32 vCPUs (Intel Xeon).", "Together these used 921 vCPU-hours."]}}